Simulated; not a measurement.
{"formula": "RbTlPb2F6", "space_group": "Amm2", "property": "band gap", "method": {"name": "HSE06, without phonons or spin–orbit coupling, but for the values that name the coupling", "program": "dft", "known_error": "In our tests on ten halides of Tl or Pb, HSE06 without spin–orbit coupling missed the measured gap by 0.3 eV on average, either way."}, "notes": ["The change that spin–orbit coupling makes to the gap is from HSE06 made self-consistent with it.", "In our tests on five halides of Tl or Pb, HSE06's gap with the coupling was 0.4 to 1.0 eV narrower than the measured one.", "Coordinates of k are in the reciprocal axes of the conventional cell."], "structure": {"cell": {"a": 4.667, "b": 8.992, "c": 9.848}, "sites": [["Rb", "2a", 0, 0, 0], ["Tl", "2a", 0, 0, 0.4361], ["Pb", "4e", 0.5, 0.2374, 0.7175], ["F", "2b", 0.5, 0, 0.1771], ["F", "2b", 0.5, 0, 0.8361], ["F", "4d", 0, 0.2044, 0.2457], ["F", "4e", 0.5, 0.1903, 0.4344]], "relaxed_in": "r²SCAN", "starting_structure": "a calculated one, made by putting other elements into a structure from the Materials Project or the Crystallography Open Database and relaxing it with the learned potential PET-OMat"}, "values": {"band_gap_eV": 4.2, "gap_type": "indirect", "valence_top_at": "zone-boundary point k = (0.5, 0, 0)", "conduction_bottom_at": "zone-boundary point k = (0.5, 0, 1)", "least_direct_gap_eV": 4.78, "least_direct_gap_at": "zone-boundary point k = (0.5, 0, 1)", "band_gap_with_spin_orbit_eV": 4.01, "least_direct_gap_with_spin_orbit_eV": 4.56}, "ground_state": {"method": "r²SCAN", "program": "dft", "energy_above_hull_meV_per_atom": 33, "band_gap_eV": 3.53, "band_gap_with_spin_orbit_eV": 3.33, "magnetic_order": "none"}, "run_times": {"this_property": ["HSE06 single point with band energies, 2 runs (10 atoms): 6 s (36 k-points, bands at 2 k-points) and 8 s (16 k-points, bands at 1 k-point) on 16 vCPUs.", "HSE06+SOC single point with band energies (10 atoms, 16 k-points, bands at 1 k-point): 22 s on 16 vCPUs (AMD EPYC).", "Together these used 9.6 vCPU-minutes."]}}